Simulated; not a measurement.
{"formula": "Ru5Rh3", "space_group": "Pmm2", "property": "orbital make-up of the electronic states", "method": {"name": "r²SCAN, with Löwdin's projections of the states", "program": "our DFT code", "known_error": "In our tests on 61 crystals, our DFT code and VASP agreed within 0.05 eV on a centre and 1 point on a share nine times in ten, but another choice of orbitals often changes a share by 10 to 60% of itself, and typically moves a centre by 0.1 eV, or by 0.3 for an early metal's d and 0.7 for a metal's p."}, "notes": ["Our DFT code projects the states on free atoms' orbitals, made orthogonal by Löwdin's method, and our own script averages over energy, so counts and shares are approximate.", "A shell's centre is the mean energy of the middle 80% of its filled states, over all its element's atoms, and its marks are the means around their 10% and 90% points. Its count includes its share of the bonds, so a formally empty shell has one too.", "Energies are from the Fermi level, and states are counted down to −12 eV. A shell may have gaps between its marks, so its centre is a mean and needn't be a level. Weight in a distant band can pull a mark far out, and the centre too.", "Densities of states are of both spins, and are converged to about 5%, except beside narrow peaks and in dips. Those at the Fermi level are averaged over about 0.1 eV, so beside a steep edge they take in its tail.", "The rest of the states lies in shells that aren't named, such as most elements' outer s, or in no orbital, as between the atoms. Most metals' empty p shells aren't projected on, so their neighbours' counts and shares take in part of that weight."], "values": {"filled_shells": {"Ru 4d": {"electrons_per_atom": 7.1, "centre_eV": -3.34, "lower_mark_eV": -5.8, "upper_mark_eV": -0.9}, "Rh 4d": {"electrons_per_atom": 8.1, "centre_eV": -3.34, "lower_mark_eV": -5.7, "upper_mark_eV": -0.9}}, "states_at_the_fermi_level_per_eV_per_atom": 0.93, "mean_states_per_eV_per_atom_in_ranges_from_the_fermi_level": {"−1.5 to 0 eV": 0.93, "−0.3 to 0 eV": 0.92, "0 to 0.3 eV": 0.98, "0 to 1.5 eV": 1.29}, "shares_at_the_fermi_level_percent": {"Ru 4d": 54, "Rh 4d": 41, "the rest": 5}, "states_at_the_fermi_level_per_eV_per_atom_of_its_element": {"Ru 4d": 0.8, "Rh 4d": 1.02}}, "structure": {"cell": {"a": 2.705, "b": 4.276, "c": 9.386}, "sites": [["Ru", "1a", 0, 0, 0], ["Ru", "1a", 0, 0, 0.494], ["Ru", "1b", 0, 0.5, 0.1653], ["Ru", "1c", 0.5, 0, 0.2479], ["Ru", "1d", 0.5, 0.5, 0.4104], ["Rh", "1b", 0, 0.5, 0.6611], ["Rh", "1c", 0.5, 0, 0.7475], ["Rh", "1d", 0.5, 0.5, 0.9156]], "relaxed_in": "r²SCAN", "starting_structure": "a calculated one from the Alexandria database"}, "ground_state": {"method": "r²SCAN", "program": "our DFT code", "energy_above_hull_meV_per_atom": 11, "magnetic_order": "none"}, "notes_on_the_results": {"notes": ["Within 1.5 eV of the Fermi level the density of states, per eV and atom and averaged over about 0.1 eV, is highest (1.45) at +0.65 eV. Within 1.5 eV of the Fermi level it is lowest (0.85) at −0.70 eV."]}, "run_times": {"this_property": ["Our DFT code, r²SCAN single point with density of states (8 atoms, 416 k-points, 2,520-point k-mesh for the density of states): 41 s on 16 vCPUs (AMD EPYC)."]}}